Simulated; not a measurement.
{"formula": "Ga2O3", "crystal": "α-Ga2O3", "space_group": "R-3c", "property": "how much a point defect lowers the lattice thermal conductivity", "of": {"defect": "Cu between the atoms", "charge": 1, "unpaired_electrons": 0, "masses_amu": {"Cu": 63.5}, "1e20_per_cm3_as_percent_of_the_atoms": 0.097}, "series": ["Defects between the atoms in α-Ga2O3, at a charge of +1, as scatterers of heat", "Cu between the atoms in α-Ga2O3, at each charge, as a scatterer of heat", "Cu between the atoms in different crystals, at a charge of +1, as a scatterer of heat"], "method": {"programs": "VASP 6.6.1 for the forces, phono3py 4.13 for three-phonon scattering and the Boltzmann equation, FourPhonon 1.3 for four-phonon scattering, and our own scripts for the sum over the three lowest branches, isotope scattering (by Tamura's formula), relaxations, force constants and T-matrix", "steps": ["The defect's spin and starting structure were taken from a separate search of ours in VASP, among several structures. By that search's energies in r²SCAN, set against HSE06's band edges, this is its stable charge for Fermi levels from 2.74 to 4.62 eV above the valence-band top, in a gap of 4.64 eV.", "It was relaxed in r²SCAN in supercells of 80 and 160 sites, and from r²SCAN's structure in HSE06 and in PBEsol in 80, each at that method's own lattice constants, in a uniform background charge. Its distances and stretching constants are given for the large supercell in r²SCAN, and for the small one in the other two.", "In each of those, force constants were calculated for the guest and its first neighbours, and for any far-moved or spin-bearing atoms and their neighbours, by moves of ±0.02 Å, with symmetry used for equivalent atoms. In r²SCAN's small supercell that was done for the nearest 15 atoms, out to about the second neighbours, and every method takes the outer ones' part from there. HSE06 and PBEsol take the change from the small supercell to the large one from r²SCAN. Further out, to about 8 Å, the change in the force constants comes from the defect's strain and the pure crystal's third-order constants.", "Each phonon's rate of scattering is the T-matrix's, which holds to all orders for one defect in an endless crystal (after Mingo and others, 2010). It's averaged over the defect's orientations, multiplied by the concentration, and added to the phonon's other rates. A rate that is given for a frequency is a weighted mean over the phonons within about 12% of it, each scaled to it as the fourth power (or within about 20% and as the square, for the pure crystal's). So near a sharp resonance it can be far from the rate at that very frequency. Mass and bonds interfere, so their separate parts don't add up to the whole. A resonance here is a frequency at which one scattering channel's phase shift rises through an odd multiple of π/2, where that channel scatters as strongly as it can. It may be sharp or very broad, and is counted only if the shift goes on by at least 0.1π before it falls back. The shifts are found with the crystal's spectrum smoothed over about 0.2% of its highest frequency, so a resonance that needs a sharper feature of that spectrum, such as a flat band's edge, isn't counted. In 200 tests on coarser grids of frequencies and wavevectors, 96% gave the same result within 3%. In the others the lowest resonance moved by up to 60%, or was found on only one grid.", "The pure crystal was relaxed in each method, at 0 K and with no thermal expansion. HSE06's was relaxed in r²SCAN with the hybrid's change in the forces and stress added, as found in a supercell of 80 atoms.", "Its harmonic force constants come from moving each atom by ±0.02 Å, in r²SCAN in a supercell of 160 atoms. HSE06's and PBEsol's are those, plus the method's own difference from r²SCAN in 80 atoms. Each supercell has one k-point, away from Γ, and a cutoff of 420 eV. The dipoles' long-range part has VASP's Born charges in PBEsol, and the electronic permittivity in r²SCAN from our DFT code. It's multiplied by 1.05 in HSE06 and 0.90 in PBEsol, as fitted to their distant force constants.", "Its third- and fourth-order constants were fitted to the forces in small, randomly shaken supercells, in r²SCAN and in PBEsol. HSE06 has no fit of its own. It takes r²SCAN's, with the third order multiplied by 0.96, the ratio of the two methods' cubic forces in one shaken supercell.", "The conductivity is the lattice's alone, with three-phonon, four-phonon and natural isotope scattering, and is a mean over directions unless one is named. Relaxation times were summed over a mesh of 2,535 wavevectors, except in the three lowest branches, which our own script summed over 6,000 distinct ones that crowd towards Γ. There the three- and four-phonon rates are interpolated, with the three-phonon ones near Γ calculated on meshes two and four times as fine. For longer waves than were calculated, both are taken to fall as the square of the frequency. What the full solution of the Boltzmann equation adds to the relaxation times' result was taken from a mesh of 441 wavevectors, and the tunnelling between branches was added."], "known_error": "This method missed our pass mark against measurements at 300 K. For 11 impurities that give few free carriers, r²SCAN's added thermal resistivity is typically off by a factor of 1.6, either way, where the mark was 1.5. The worst three are off by 2.5 to 3, and the conductivity itself typically by 22%. Of 21 pairs of their samples that differ clearly, 15 are in the right order. A twelfth impurity gave no result. No oxide or interstitial is in that check. It's much worse for dopants that give free carriers. For five in Si, 3C-SiC and GaN, the measured added resistivity is typically four times r²SCAN's, and can be far more, probably because the carriers' own scattering is left out. So these values aren't those of a crystal with that many free carriers. The change in the force constants is cut off beyond the nearest atoms, in every method alike. Against r²SCAN's own forces for a frozen sound wave, on ten dopants, that put the bonds' part of the scattering off by about 10% in the middle of the acoustic band, and by a typical factor of 1.5 (2.7 at worst) at the lowest frequencies tested, either way. Against published calculations of 12 defects, r²SCAN's added resistivity is within 40% for nine. For three shallow dopants it's about two to four times smaller than theirs, which we haven't explained."}, "results": {"r²SCAN": {"mean_conductivity_at_300_K_without_free_carriers_W_per_m_K": {"pure": 16.2, "1e17 per cm³": 16.2, "1e18 per cm³": 16.1, "1e19 per cm³": 15.7, "1e20 per cm³": 13.2, "1e21 per cm³": 7.39}, "defects_per_cm3_that_lower_it_by": {"a tenth": 4.3e+19, "half": 7.6e+20}, "with_1e20_defects_per_cm3": {"fall_at_300_K_percent": 18, "added_thermal_resistivity_at_300_K_m_K_per_kW": 14, "conductivity_at_300_K_with_part_of_the_scattering_W_per_m_K": {"the change of the bonds alone, as if the guest had no mass": 12.6}, "other_conductivities_W_per_m_K": {"across c, at 300 K": {"pure": 16.4, "with_defects": 13.5}, "along c, at 300 K": {"pure": 15.7, "with_defects": 12.7}, "at 200 K": {"pure": 28.0, "with_defects": 20.2}, "at 400 K": {"pure": 11.6, "with_defects": 9.99}, "at 600 K": {"pure": 7.45, "with_defects": 6.81}, "with boundaries that limit free paths to 20 nm, at 300 K": {"pure": 5.98, "with_defects": 5.23}, "with boundaries that limit free paths to 100 nm, at 300 K": {"pure": 9.24, "with_defects": 7.59}, "with boundaries that limit free paths to 1000 nm, at 300 K": {"pure": 13.1, "with_defects": 10.5}}, "below_which_half_of_the_heat_is_carried_by_relaxation_times_at_300_K": {"frequency_THz": {"pure": 2.6}, "free_path_nm": {"pure": 65}}, "mean_scattering_rates_of_phonons_at_300_K_per_ns": {"1.5 THz": {"by_the_defects": 4.2, "by_their_bonds_alone": 3.9, "in_the_pure_crystal": 40}, "2 THz": {"by_the_defects": 15, "by_their_bonds_alone": 69, "in_the_pure_crystal": 70}, "3 THz": {"by_the_defects": 100, "by_their_bonds_alone": 86, "in_the_pure_crystal": 180}, "4 THz": {"by_the_defects": 89, "by_their_bonds_alone": 100, "in_the_pure_crystal": 370}, "6 THz": {"by_the_defects": 86, "by_their_bonds_alone": 110, "in_the_pure_crystal": 420}, "8 THz": {"by_the_defects": 130, "by_their_bonds_alone": 160, "in_the_pure_crystal": 850}}}, "the_guest's_neighbours": [{"to": "6 O", "distance_Å": 2.13, "stretching_constant_eV_per_Å2": 3.1}, {"to": "2 Ga", "distance_Å": 2.24, "stretching_constant_eV_per_Å2": 8.2}], "principal_stiffnesses_against_moving_that_atom_alone_eV_per_Å2": {"Cu": [3.6, 3.6, 14.1]}}, "HSE06": {"mean_conductivity_at_300_K_without_free_carriers_W_per_m_K": {"pure": 14.6, "1e17 per cm³": 14.6, "1e18 per cm³": 14.5, "1e19 per cm³": 14.2, "1e20 per cm³": 12.1, "1e21 per cm³": 7.02}, "defects_per_cm3_that_lower_it_by": {"a tenth": 4.9e+19, "half": 8.9e+20}, "with_1e20_defects_per_cm3": {"fall_at_300_K_percent": 17, "added_thermal_resistivity_at_300_K_m_K_per_kW": 14, "conductivity_at_300_K_with_part_of_the_scattering_W_per_m_K": {"the change of the bonds alone, as if the guest had no mass": 11.9}, "other_conductivities_W_per_m_K": {"across c, at 300 K": {"pure": 14.7, "with_defects": 12.2}, "along c, at 300 K": {"pure": 14.4, "with_defects": 11.9}, "at 200 K": {"pure": 24.8, "with_defects": 18.4}, "at 400 K": {"pure": 10.4, "with_defects": 9.16}, "at 600 K": {"pure": 6.83, "with_defects": 6.3}, "with boundaries that limit free paths to 20 nm, at 300 K": {"pure": 5.68, "with_defects": 5.01}, "with boundaries that limit free paths to 100 nm, at 300 K": {"pure": 8.57, "with_defects": 7.14}, "with boundaries that limit free paths to 1000 nm, at 300 K": {"pure": 11.9, "with_defects": 9.69}}, "below_which_half_of_the_heat_is_carried_by_relaxation_times_at_300_K": {"frequency_THz": {"pure": 2.6}, "free_path_nm": {"pure": 58}}, "mean_scattering_rates_of_phonons_at_300_K_per_ns": {"1.5 THz": {"by_the_defects": 4.6, "by_their_bonds_alone": 3.6, "in_the_pure_crystal": 47}, "2 THz": {"by_the_defects": 33, "by_their_bonds_alone": 13, "in_the_pure_crystal": 82}, "3 THz": {"by_the_defects": 120, "by_their_bonds_alone": 170, "in_the_pure_crystal": 220}, "4 THz": {"by_the_defects": 91, "by_their_bonds_alone": 110, "in_the_pure_crystal": 420}, "6 THz": {"by_the_defects": 92, "by_their_bonds_alone": 110, "in_the_pure_crystal": 470}, "8 THz": {"by_the_defects": 140, "by_their_bonds_alone": 170, "in_the_pure_crystal": 980}}}, "lowest_resonance": {"frequency_THz": 1.8}, "the_guest's_neighbours": [{"to": "6 O", "distance_Å": 2.12, "stretching_constant_eV_per_Å2": 3.3}, {"to": "2 Ga", "distance_Å": 2.25, "stretching_constant_eV_per_Å2": 7.8}], "principal_stiffnesses_against_moving_that_atom_alone_eV_per_Å2": {"Cu": [4.5, 4.5, 14.4]}}, "PBEsol": {"no_result": "Its force constants in PBEsol, in the small supercell, leave one distortion unstable, but relaxing along that gained under 1 meV. So either its well is too flat for these force constants to resolve, or the single k-point has softened it, and no harmonic scattering rates can be given."}}, "structure": {"host": {"cell_in_Å": {"r²SCAN": {"a": 4.996, "c": 13.465}, "HSE06": {"a": 4.986, "c": 13.454}, "PBEsol": {"a": 5.004, "c": 13.452}}, "sites_in_r²SCAN": [["Ga", "12c", 0.0, 0.0, 0.1448], ["O", "18e", 0.3033, 0.0, 0.25]], "starting_structure": "a measured one from the Crystallography Open Database"}, "the_guest's_place_in_r²SCAN_as_fractions_of_the_cell": [0.0, 0.0, 0.0], "nearby_atoms_in_r²SCAN_in_Å_from_the_guest_with_x_along_a_and_y_in_the_plane_of_a_and_b": [["Cu", 0.0, 0.0, 0.0], ["O", 0.97, 1.49, 1.17], ["O", 1.78, -0.1, -1.17], ["O", -1.78, 0.1, 1.17], ["O", 0.8, -1.59, 1.17], ["O", -0.98, -1.49, -1.17], ["O", -0.8, 1.59, -1.17], ["Ga", 0.0, 0.0, 2.24], ["Ga", 0.0, 0.0, -2.24], ["Ga", 2.54, 1.47, -0.3], ["Ga", 0.0, 2.93, 0.3], ["Ga", -2.54, 1.46, -0.3], ["Ga", 2.54, -1.46, 0.3], ["Ga", 0.0, -2.93, -0.3], ["Ga", -2.54, -1.47, 0.3]]}, "notes": {"on all the methods": ["These values are for this defect alone, spread at random, with no clusters or precipitates. The higher concentrations may be far more than the crystal can dissolve.", "A charged defect comes with free carriers or with other defects that balance its charge, and their own scattering is left out, as is any heat that carriers conduct. For a shallow dopant, the free carriers can scatter more than the dopant does.", "The charge's pull on the ions is included only within the supercell. In 16 tests in r²SCAN, carrying it on to 11 Å by Coulomb's law typically raised the added resistivity by about 10% (from −4 to +21%), so it's probably a little low here, unless other charges screen that pull. The rates at the lowest frequencies typically rose by half, and at most nearly threefold, while some others fell. In 56 more tests it moved the lowest resonance by over 10% in about a tenth, and at most by a factor of two.", "Spin–orbit coupling is left out.", "In r²SCAN, the added resistivity at 1e20 per cm³ changes by 1.4% without the finest mesh of wavevectors, by relaxation times, and by 1% if the second neighbours' own force constants come from the strain alone.", "One of the pure crystal's shear moduli can be found from its long waves in two ways, which elasticity requires to agree. As speeds of sound, they differ by 13% in r²SCAN, probably from errors in the supercell's most distant force constants. ", "The pure crystal's own force constants and scattering rates were calculated once beforehand, in 842 core-hours, which the runs below leave out.", "VASP prints its BRMIX warning once in a charged cell's first, rough run, since that starts from neutral atoms' density. That one is harmless."], "on r²SCAN": ["The guest is held so loosely that it would move by 0.24 Å (root mean square) along its softest direction at 300 K, against 0.07 Å in the pure crystal. Harmonic force constants describe that poorly, so these values are rough."], "on HSE06": ["The guest is held so loosely that it would move by 0.15 Å (root mean square) along its softest direction at 300 K, against 0.07 Å in the pure crystal. Harmonic force constants describe that poorly, so these values are rough."]}, "run_times": ["r²SCAN relaxation in VASP, 2 runs (81 atoms): 1,515 to 1,597 s each on 16 vCPUs (AMD EPYC, Intel Xeon).", "r²SCAN force constants in VASP (81 atoms): 3,175 s on 16 vCPUs (Intel Xeon).", "the change in the force constants, and the supercell's stability, 5 runs: 2 s each on 4 vCPUs (AMD EPYC, Intel Xeon).", "r²SCAN relaxation in VASP, 2 runs (161 atoms): 1,086 to 5,031 s each on 32 vCPUs (AMD EPYC, Intel Xeon).", "r²SCAN force constants in VASP, 3 runs (161 atoms): 2,420 to 4,869 s each on 32 vCPUs (AMD EPYC, Intel Xeon).", "the T-matrix, and the Boltzmann equation in phono3py, 2 runs: 212 to 276 s each on 16 vCPUs (AMD EPYC, Intel Xeon).", "the scattering's phase shifts, for any resonances, 2 runs: 67 to 70 s each on 16 vCPUs (Intel Xeon).", "HSE06 relaxation in VASP (81 atoms): 1,629 s on 32 vCPUs (AMD EPYC).", "HSE06 force constants in VASP, 3 runs (81 atoms): 2,071 to 2,605 s each on 32 vCPUs (AMD EPYC, Intel Xeon).", "PBEsol relaxation in VASP, 2 runs (81 atoms): 277 to 498 s each on 16 vCPUs (Intel Xeon).", "PBEsol force constants in VASP, 2 runs (81 atoms): 1,122 to 1,492 s each on 16 vCPUs (AMD EPYC, Intel Xeon)."]}